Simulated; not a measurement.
{"formula": "Mg2GeS4", "space_group": "I-42m", "property": "elastic stiffness", "method": {"name": "r²SCAN, from the stresses under strains of about 1% with the atoms relaxed, at 0 K", "program": "dft", "known_error": "In our tests of r²SCAN on semiconductors and insulators without moments, the bulk modulus was typically 6% from the measured one (167 crystals), and the shear modulus 4%, mostly too high (57)."}, "notes": ["The constants are the independent ones, in Voigt's notation, with x along a and y in the plane of a and b.", "The first three moduli are a polycrystal's, as Hill's means of Reuss's and Voigt's bounds, and they give the sound speeds and the Debye temperature. The hydrostatic bulk modulus is a single crystal's, in the limit of zero pressure. The minimum conductivity is Cahill's estimate of what vibrations alone would carry in the same solid fully disordered, at high temperature, and isn't the crystal's.", "An elastically stable crystal can still have unstable vibrations.", "The remaining notes are on the crystal's structure and ground state.", "The gap in r²SCAN is typically 20 to 30% too narrow, by our tests."], "caution": "Some of these results are doubtful; see the notes after them.", "structure": {"cell": {"a": 5.933, "c": 9.574}, "sites": [["Mg", "4d", 0, 0.5, 0.25], ["Ge", "2a", 0, 0, 0], ["S", "8i", 0.2275, 0.2275, 0.1175]], "relaxed_in": "r²SCAN", "starting_structure": "a calculated one from the Alexandria database"}, "values": {"bulk_modulus_GPa": 36.3, "shear_modulus_GPa": 14.9, "young_modulus_GPa": 39.3, "poisson_ratio": 0.32, "elastically_stable": true, "elastic_constants_GPa": {"C11": 55.3, "C12": 23.7, "C13": 32.2, "C33": 40.8, "C44": 24.1, "C66": 16.6}, "density_g_per_cm3": 2.46, "hydrostatic_bulk_modulus_GPa": 36.1, "bulk_modulus_bounds_GPa": [36.1, 36.4], "shear_modulus_bounds_GPa": [12.6, 17.2], "universal_anisotropy_index": 1.8, "bulk_over_shear_modulus": 2.43, "young_moduli_along_x_y_z_GPa": [29.8, 29.8, 14.6], "linear_compressibilities_along_x_y_z_per_TPa": [7.48, 7.48, 12.7], "longitudinal_sound_speed_km_per_s": 4.78, "transverse_sound_speed_km_per_s": 2.46, "mean_sound_speed_km_per_s": 2.76, "debye_temperature_K": 284, "minimum_lattice_thermal_conductivity_W_per_m_K": 0.65}, "ground_state": {"method": "r²SCAN", "program": "dft", "energy_above_hull_meV_per_atom": 58, "magnetic_order": "none"}, "notes_on_the_results": {"notes": ["The crystal is so anisotropic that its polycrystal's shear modulus, and what follows from that, is only a rough guide.", "The remaining notes are on the crystal's structure and ground state.", "The crystal lies 58 meV per atom above another structure of this formula, one from the Materials Project in space group Pnma."]}, "run_times": {"this_property": ["r²SCAN relaxation in a fixed cell for the elastic constants, 2 runs (7 atoms, 5×5×5 k-mesh): 12 s (4 steps) and 14 s (5 steps) on 16 vCPUs (Intel Xeon).", "r²SCAN relaxation in a fixed cell for the elastic constants, 3 runs (7 atoms, 5×5×5 k-mesh): from 8 s (1 step) to 22 s (5 steps) on 4 vCPUs (Intel Xeon), summing to 49 s.", "Together these used 10 vCPU-minutes."]}}